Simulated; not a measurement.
{"formula": "Ba2ZnN2", "space_group": "I4/mmm", "property": "point defect", "of": {"defect": "N on Zn's site"}, "method": {"name": "r²SCAN supercell at one k-point, searched from several starting structures in PBEsol, relaxed in VASP, given its energies by single points in our DFT code, corrected for its size, and set against HSE06's band edges", "program": "VASP 6.6.1 for the supercells' structures, with our DFT code for their energies, our DFT code for the band edges and the permittivity, and pydefect 0.10.1 for the correction", "known_error": "This sort of defect wasn't checked systematically, but donors' levels deeper than 0.1 eV were 0.4 eV from measured ones on average, and anion vacancies' 0.6 eV; formation energies were 0.5 eV off for Schottky and Frenkel pairs, nearly all in halides, and a like calculation of neutral oxygen vacancies was 0.8 eV off. All those tests but the oxygen vacancies' had VASP's energies for the supercells, and not our DFT code's. The cells weren't relaxed again in our DFT code, which would usually change the energies only slightly. A capture's relaxation and emission peak are more sensitive to that."}, "notes": ["Charges from +3 to +1 were calculated, in a supercell of 60 atoms whose images lie 11.8 Å apart. There, at one mean-value k-point, away from Γ, VASP relaxed eight defect structures with PBEsol, and then, with r²SCAN, the best at each charge that the defect held. A relaxation stops, often at its first step in the second functional, once it is predicted to gain under 4 meV more in the first or 8 meV in the second, and that gain is counted. One that runs out of steps may have up to 50 meV left. The size correction (after Kumagai and Oba) uses a static permittivity of 23 to 32 by axis.", "Only the nearest neighbours are listed, so longer bonds may be left out."], "caution": "Some of these results are doubtful; see the notes after them.", "structure": {"cell": {"a": 4.175, "c": 12.904}, "sites": [["Ba", "4e", 0, 0, 0.3444], ["Zn", "2a", 0, 0, 0], ["N", "4e", 0, 0, 0.1409]], "relaxed_in": "r²SCAN", "starting_structure": "a measured one from the Crystallography Open Database"}, "values": {"host_band_gap_eV": 1.28, "stable_charges": [3, 1], "further_charges_may_be_stable": true, "transition_levels": [{"charges": "+3/+1", "above_valence_band_eV": 0.81, "below_conduction_band_eV": 0.46}], "formation_energy_with_fermi_level_at_valence_band_top_eV": {"+3": -0.79, "+2": 0.1, "+1": 0.84}, "formation_energy_with_fermi_level_in_mid_gap_eV": 1.13, "growth_for_these_energies": {"favours_the_defect": "most", "chemical_potentials_from_elements_at_0_K_eV": {"N": -1.03, "Zn": -0.24}, "in_equilibrium_with": ["N₂ gas at 1000 K and 1 bar", "solid Ba₁₂N₇ from our own calculations"]}, "capture_of_a_carrier": {"charge_before": 1, "captures": "hole", "zero_phonon_line_eV": 0.74, "relaxation_energy_eV": null, "mean_phonon_energy_meV": null, "huang_rhys_factor": null, "classical_barrier_to_nonradiative_capture_eV": null, "emission_peak_if_radiative_eV": null, "emission_width_at_300_K_eV": null}}, "ground_state": {"method": "r²SCAN", "program": "our DFT code", "energy_above_hull_meV_per_atom": 0, "magnetic_order": "none"}, "notes_on_the_results": {"notes": ["Aligned by the mean electrostatic potential, HSE06's valence-band top lies 0.47 eV below r²SCAN's, and its conduction-band bottom 0.14 eV above r²SCAN's, whose gap is 0.66 eV with the supercell's settings. Unless it is said below, a deep level stays put while those edges move, so its depth changes by that edge's shift.", "The formation energies and levels are from single points in our DFT code with r²SCAN, at the same k-point, on the structures that VASP relaxed: the perfect cell's and the defect's at charges of +3, +2 and +1. The elements' energies are our DFT code's too, as the chemical potentials are. The structures, the spins, the orbitals that decide which states count, the band masses and the relaxation that follows a capture are VASP's. So are r²SCAN's own gap and band edges above.", "The level (+3/+1) takes more than one electron at once, but there the charge +2 lies 0.07 eV higher, so near that a negative U isn't shown. It isn't known whether the defect can turn negative.", "At a charge of +3, it has 2 N at 1.19 Å, where Zn had 2 N at 1.82 Å. At a charge of +1, it has 2 N at 1.32 Å, where Zn had 2 N at 1.82 Å, and lies 0.6 Å off the site.", "At a charge of +1 the defect can capture a hole from the valence-band top, which frees 0.74 eV. The energy that the atoms then give to phonons is uncertain, since before they move the captured carrier may lie partly in a band, so it isn't given, and nor is what follows from it. Any error in HSE06's gap passes into these energies. This capture is at the level (+2/+1), 0.74 eV above the valence-band top and 0.54 eV below the conduction-band bottom. That isn't among the levels above, since the state at a charge of +2 misses being stable by 0.07 eV where it comes nearest. In that state, with one unpaired electron and 86% of the atoms' spin on three N, it has 2 N at 1.26 Å, where Zn had 2 N at 1.82 Å, and lies 0.4 Å off the site.", "Not every starting structure settled in the search for a distortion that traps an electron at a charge of +3, so a lower state at a charge of +2 may have been missed.", "These further numbers aren't settled. At a charge of +2 the search for a trapped electron found one that is bound by 0.68 eV, but its level reached the gap's other edge, where this method can't follow it. With a calculated band mass of 0.68 free-electron masses, a hydrogen-like model would bind the electron at a charge of 0 by roughly 0.012 eV.", "No charge more negative than +1 was calculated. The defect may rearrange again to take more carriers, so which of those are stable isn't known.", "These numbers aren't settled, and are only for information. With the Fermi level at the valence-band top, the formation energy came out at 2.10 eV or less at a charge of 0. A bound isn't a run's energy, but that of the next charge with a weakly bound carrier added.", "N₂ is taken as no richer than at 1000 K and 1 bar, and all else is at 0 K. With the Fermi level less than 0.26 eV above the valence-band top its energy is below zero, so it would form until it had pushed the Fermi level back.", "The remaining notes are on the crystal's structure and ground state.", "At its size, the gap in r²SCAN is typically 20 to 40% too narrow, by our tests, and can be under half the real one."]}, "run_times": {"this_property": ["Our DFT code, r²SCAN single point (5 atoms, 100 k-points): 3 s on 4 vCPUs (Intel Xeon 6975P-C).", "Our DFT code, HSE06 single point with band energies (5 atoms, 147 k-points, bands at 1 k-point): 31 s on 16 vCPUs (AMD EPYC).", "Our DFT code, r²SCAN single point with band energies (5 atoms, 147 k-points, bands at 4 k-points): 6 s on 4 vCPUs (AMD EPYC).", "Our DFT code, r²SCAN DFPT Γ-point phonons, permittivity and Born charges with their ground state (5 atoms, 400 k-points, further k-points of its own for the field's response): 21 s on 16 vCPUs (AMD EPYC).", "pydefect, finite-size charge corrections, 16 runs: 2 to 4 s each on 4 vCPUs (AMD EPYC), summing to 44 s.", "Our DFT code, r²SCAN single point, 4 runs (60 atoms, 1 k-point): from 24 s (charged cell) to 61 s on 4 vCPUs (Intel Xeon), summing to 2.7 min.", "Its runs, timed or not, include those on the perfect crystal, and any on an element, but not those behind its hull of competing phases."]}}